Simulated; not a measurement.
{"formula": "SnGeO4", "space_group": "Cmmm", "property": "dielectric response", "method": {"name": "r²SCAN perturbation theory, at 0 K", "program": "dft", "known_error": "In our tests against measurements, in r²SCAN, electronic permittivities of main-group and closed-shell compounds were typically 4% too high (65 crystals), and static ones under 20 were 4% off (85, mostly measured at room temperature)."}, "notes": ["The indices and the reflectance, at normal incidence, hold well below the gap and above the vibrations, and the polarisability is by Clausius and Mossotti's relation. A single permittivity is a mean over directions, and the single index and the reflectance follow from the mean electronic permittivity. The principal indices are listed lowest first, and the birefringence is their spread.", "Tensors have x along a and y in the plane of a and b, and a Born tensor is that of the atom at its site's listed position, with a row for each direction of the field. An element's sites are numbered in the structure's order.", "The listed frequencies are harmonic, at Γ and transverse, with each degenerate set given once. Stability away from Γ wasn't calculated.", "The values leave out spin–orbit coupling.", "The remaining notes are on the crystal's structure and ground state.", "The gap of an oxide of Zn, Cd, In or tetravalent Sn in r²SCAN is often half the real one."], "caution": "Some of these results are doubtful; see the notes after them.", "values": {"static_permittivity": 12.5, "electronic_permittivity": 4.14, "ionic_permittivity": 8.39, "refractive_index": 2.04, "principal_refractive_indices": [2.006, 2.011, 2.089], "birefringence": 0.083, "reflectance_below_the_gap": 0.116, "electronic_polarisability_Å3_per_formula_unit": 7.82, "static_permittivity_tensor": [[11.7, 0, 0], [0, 13.8, 0], [0, 0, 12.1]], "electronic_permittivity_tensor": [[4.02, 0, 0], [0, 4.04, 0], [0, 0, 4.36]], "born_charges_e": [{"site": "Sn", "mean": 4.26, "tensor": [[3.86, 0, 0], [0, 4.58, 0], [0, 0, 4.35]]}, {"site": "Ge", "mean": 4.29, "tensor": [[4.7, 0, 0], [0, 3.49, 0], [0, 0, 4.66]]}, {"site": "O1", "mean": -2.13, "tensor": [[-2.92, 0, 0], [0, -1.34, 0], [0, 0, -2.14]]}, {"site": "O2", "mean": -2.14, "tensor": [[-1.36, 0, 0], [0, -2.69, 0], [0, 0, -2.37]]}], "infrared_active_frequencies_cm-1": [172, 246, 282, 326, 362, 418, 581, 608, 658], "permittivity_that_each_adds": [0.21, 2.58, 1.06, 0.03, 0.95, 2.27, 0.65, 0.11, 0.54], "other_optical_frequencies_cm-1": [133, 402, 423, 541, 655, 808], "highest_polar_longitudinal_frequency_cm-1": 821}, "structure": {"cell": {"a": 6.428, "b": 6.545, "c": 3.043}, "sites": [["Sn", "2a", 0, 0, 0], ["Ge", "2c", 0.5, 0, 0.5], ["O", "4h", 0.2084, 0, 0.5], ["O", "4i", 0, 0.3166, 0]], "relaxed_in": "r²SCAN", "starting_structure": "a calculated one from the Open Quantum Materials Database"}, "ground_state": {"method": "r²SCAN", "program": "dft", "energy_above_hull_meV_per_atom": 51, "magnetic_order": "none"}, "notes_on_the_results": {"notes": ["The k-mesh may be coarse for the vibrations. It wasn't refined further, since a small error in their forces would change the static permittivity by under 4%.", "Of the 8.39 that the ions add to the mean permittivity, 2.58 comes from the vibration at 246 cm⁻¹ (kinetic energy 77% O and 23% Sn), 2.27 from that at 418 cm⁻¹ (78% O and 13% Ge) and 1.06 from that at 282 cm⁻¹ (58% O and 37% Sn). The lowest vibration that adds 0.1 or more is at 172 cm⁻¹ (58% Ge and 36% Sn), and adds 0.21. The polar vibrations' mean frequency, weighted by what each adds and taken over inverse squares, is 311 cm⁻¹.", "The lowest optical vibration's kinetic energy is 100% O, and the highest one's 100% O.", "The structure's symmetry forbids piezoelectricity."]}, "run_times": {"this_property": ["r²SCAN DFPT Γ-point phonons, permittivity and Born charges with their ground state (6 atoms, 216 k-points, 216-point k-mesh for the density and further k-points of its own for the field's response): 48 s on 4 vCPUs (Intel Xeon 6975P-C)."]}}